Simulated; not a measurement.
{"series": "Sn in place of C at the dislocations of diamond", "what_changes": "the dislocation", "about": "These values are gathered from the members' own records, and the series may have further members that aren't given here. A pair of members is compared in the methods that have both. The methods disagree on it if two put it in opposite orders, each by more than any stated margin, and it's otherwise too close to tell if one is within that margin. Signs are counted likewise. A percentage is null where the mean size is within the margin. Agreement between methods doesn't show that they're right.", "quantities": [{"quantity": "the binding energy at the best place found, with the Fermi level at mid-gap unless a note says otherwise, in eV (positive for attraction)", "methods_and_checks": ["Plane-wave PAW DFT, on periodic arrays of dislocations 1 to 4 nm apart. r²SCAN relaxed the structures, and the other methods are single points. This kind of calculation missed its small check against measurements. In Si, r²SCAN binds neutral O 44% and neutral B 90% more strongly than measured, and neutral Au 53% more weakly, though measurements average over sites. A weaker check of sites, mostly against images of nitride alloys, passed with 9 of 10: in eight cases in GaN, AlN and diamond (four from one experiment) r²SCAN puts the solute on the observed side of the core, as its size alone would, and in GaN it picks the dislocation that gathers more Al, but not the one that gathers more Mg. Binding energies in other hosts, and the charge levels, are unchecked."], "members": [{"member": "30° Shockley partial", "r²SCAN": 3.38, "HSE06": 3.37, "dielectric-dependent r²SCAN hybrid": 3.43}, {"member": "90° Shockley partial (double period)", "note": "Its record lists doubts.", "r²SCAN": 5.01, "HSE06": 4.86, "dielectric-dependent r²SCAN hybrid": 5.0}, {"member": "Frank partial of interstitial type", "r²SCAN": 6.36, "HSE06": 6.29, "dielectric-dependent r²SCAN hybrid": 6.41}, {"member": "perfect 60° dislocation (glide set)", "r²SCAN": 7.87, "HSE06": 7.76, "dielectric-dependent r²SCAN hybrid": 7.94}, {"member": "Lomer edge dislocation", "note": "Its record lists doubts.", "r²SCAN": 8.83, "HSE06": 8.79, "dielectric-dependent r²SCAN hybrid": 8.93}], "agreement": {"margin": 0.03, "all methods": {"on_each_member's_sign": {"agree": 5, "disagree": 0}, "on_each_pair's_order": {"agree": 10, "disagree": 0}}, "HSE06 against r²SCAN": {"on_each_member's_sign": {"agree": 5, "disagree": 0}, "on_each_pair's_order": {"agree": 10, "disagree": 0}, "mean_difference": -0.076, "mean_absolute_difference_as_percent_of_the_mean_size": 1.2, "mean_absolute_difference_in_changes_between_members_as_percent_of_their_mean_size": 2.5}, "dielectric-dependent r²SCAN hybrid against r²SCAN": {"on_each_member's_sign": {"agree": 5, "disagree": 0}, "on_each_pair's_order": {"agree": 10, "disagree": 0}, "mean_difference": 0.052, "mean_absolute_difference_as_percent_of_the_mean_size": 0.9, "mean_absolute_difference_in_changes_between_members_as_percent_of_their_mean_size": 1.7}}}]}